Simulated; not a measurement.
{"formula": "Y3Au3Zn8", "space_group": "C2/m", "property": "plasma frequency and Fermi velocity", "method": {"name": "r²SCAN", "program": "The DFT code and BoltzTraP2 26.3.1", "known_error": "In our tests on 28 metals, its plasma frequencies missed the measured ones by 13% in the median and were mostly too high, most of all in the magnets Fe and FeSn, at 1.7 and 2.6 times the measured."}, "notes": ["BoltzTraP2 interpolated the bands from 5212 irreducible k-points. The sums over the Fermi surface are at 300 K, without spin–orbit coupling. The plasma frequency is Drude's, unscreened. All electrons are taken to have one mean free path λ, which isn't calculated. Correlations that make electrons heavier are left out."], "structure": {"cell": {"a": 15.551, "b": 4.331, "c": 9.087, "beta": 124.17}, "sites": [["Y", "2a", 0, 0, 0], ["Y", "4i", 0.2966, 0, 0.3027], ["Au", "2c", 0, 0, 0.5], ["Au", "4i", 0.3431, 0, 0.98], ["Zn", "4i", 0.1361, 0, 0.4134], ["Zn", "4i", 0.1377, 0, 0.8483], ["Zn", "4i", 0.3369, 0, 0.6907], ["Zn", "4i", 0.4983, 0, 0.6851]], "relaxed_in": "r²SCAN", "starting_structure": "a calculated one from the Alexandria database"}, "values": {"plasma_frequency_eV": 3.7, "rms_fermi_velocity_1e5_m_per_s": 4.55, "resistivity_times_mean_free_path_1e-16_ohm_m2": 18.8, "lowest_plasma_frequency_eV": 2.79, "highest_plasma_frequency_eV": 4.62, "resistivity_times_mean_free_path_along_best_axis_1e-16_ohm_m2": 12.7, "resistivity_times_mean_free_path_along_worst_axis_1e-16_ohm_m2": 31.3}, "ground_state": {"method": "r²SCAN", "program": "dft", "energy_above_hull_meV_per_atom": 4, "magnetic_order": "none"}, "notes_on_the_results": {"notes": ["The plasma frequency is 4.62 eV along b, 3.46 at 23° from [101] and 2.79 at 11° from [10−1], with a root mean square of 3.70. On their own k-mesh, these sums have 0.46 states per eV and atom at the Fermi level.", "The resistivity times λ is 12.7 × 10⁻¹⁶ Ω m² along b, 20.4 at 21° from [101] and 31.3 at 13° from [10−1], with a harmonic mean of 18.8."]}, "run_times": {"this_property": ["r²SCAN single point with band energies, 14 runs (14 atoms, 189 k-points): from 12 s (bands at 85 k-points) to 60 s (bands at 1,042 k-points) on 16 vCPUs (AMD EPYC), summing to 9.9 min.", "BoltzTraP2, band interpolation and Boltzmann transport, 4 runs (14 atoms, 9 bands): from 3 s (85 irreducible k-points) to 15 s (1,690 irreducible k-points) on 4 vCPUs (AMD EPYC), summing to 27 s.", "BoltzTraP2, band interpolation and Boltzmann transport (14 atoms, 9 bands, 5,212 irreducible k-points): 64 s on 32 vCPUs (AMD EPYC).", "Together these used 3.2 vCPU-hours."]}}